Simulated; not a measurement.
{"formula": "FrRbCu2Po2", "space_group": "Cm", "property": "Bader charges", "method": {"name": "r²SCAN+rVV10, with Bader's analysis of the density", "program": "our DFT code", "known_error": "In our tests on over 100 crystals, our DFT code's and VASP's mean charges of an element differed by 0.01 e in the median, and by about 0.3 e at most, in perchlorates, where our DFT code's match a calculation with all the electrons."}, "notes": ["A Bader charge is not an oxidation state: in a salt it's usually smaller, and in an alloy it also counts how the atoms share the space.", "Our own script averages the atoms' charges, and gives any maximum of the density on a bond between two like atoms of a non-metal or metalloid to those atoms.", "The values leave out spin–orbit coupling.", "The remaining notes are on the crystal's structure and ground state.", "Nearly all the compounds of Fr and Po from which the hull is built are copies of like elements' compounds, so a missing competing phase is likelier than usual.", "Without spin–orbit coupling, the gap in r²SCAN+rVV10 of a compound of Pb, Bi or Po can be far wider than the real one, as it is in PbTe and Bi₂Te₃."], "values": {"mean_charges_e": {"Fr": 0.72, "Rb": 0.78, "Cu": 0.02, "Po": -0.77}, "mean_basin_volumes_Å3": {"Fr": 43.4, "Rb": 32.2, "Cu": 19.1, "Po": 50.2}}, "structure": {"cell": {"a": 14.618, "b": 4.437, "c": 6.791, "beta": 103.33}, "sites": [["Fr", "2a", 0, 0, 0], ["Rb", "2a", 0.2037, 0, 0.587], ["Cu", "2a", 0.3198, 0, 0.2165], ["Cu", "2a", 0.8797, 0, 0.3688], ["Po", "2a", 0.4751, 0, 0.5164], ["Po", "2a", 0.7269, 0, 0.063]], "relaxed_in": "r²SCAN+rVV10", "starting_structure": "a guess, made by putting other elements into another crystal's structure, with its cell estimated from like compounds, by learned potentials and a fit to DFT's volumes"}, "ground_state": {"method": "r²SCAN+rVV10", "program": "our DFT code", "energy_above_hull_meV_per_atom": 86, "magnetic_order": "none"}, "run_times": {"this_property": ["Our DFT code, r²SCAN+rVV10 single point with Bader charges (6 atoms, 432 k-points): 52 s on 16 vCPUs (Intel Xeon)."]}}